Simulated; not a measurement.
{"formula": "Mg5MnS6", "space_group": "C2/m", "property": "infrared spectrum", "method": {"name": "r²SCAN, from the harmonic vibrations at Γ and the Born charges, with those charges from Berry phases, and with the electronic permittivity in HSE06", "program": "dft", "known_error": "In our tests of r²SCAN on 200 measured infrared and Raman lines of 41 crystals, half of the frequencies were within 1.6% and nine in ten within 7%, soft ones worst, but no intensity was compared with a measurement; none of those tests was on a magnet."}, "notes": ["By symmetry, the optical modes are 7Ag + 8Bg, seen in Raman spectra alone; and 7Au + 11Bu, seen in infrared spectra alone.", "Only a few kinds of bond are examined in naming a mode's motion, so it may also stretch others.", "The magnetic order has less symmetry than the atoms, and the modes are averaged over its domains, so any splitting that it causes is left out.", "The lines are at their harmonic, transverse frequencies. Stability away from Γ wasn't calculated. Intensities are areas, averaged over directions and for a mole of the formula as it's written. A relative one has the largest as 100, and is null where symmetry forbids the line. Brackets give the direction of the field that is absorbed. Only the main shares of the kinetic energy are given.", "The remaining notes are on the crystal's structure and ground state.", "r²SCAN can choose the wrong magnetic order, or give one to a crystal that really has none."], "caution": "Some of these results are doubtful; see the notes after them.", "values": {"infrared_active_lines": 18, "strongest_line_cm-1": 234, "its_intensity_km_per_mol": 1594, "total_intensity_km_per_mol": 6689, "highest_polar_longitudinal_frequency_cm-1": 397, "lines": [{"frequency_cm-1": 129, "symmetry": "Bu (⊥ b)", "relative_intensity": 4, "raman_active": false, "kinetic_energy": "Mn 75%", "motion": "stretches Mn–S"}, {"frequency_cm-1": 135, "symmetry": "Au (∥ b)", "relative_intensity": 5, "raman_active": false, "kinetic_energy": "Mn 74%", "motion": "stretches Mn–S"}, {"frequency_cm-1": 135, "symmetry": "Bu (⊥ b)", "relative_intensity": 5, "raman_active": false, "kinetic_energy": "Mn 74%", "motion": "stretches Mn–S"}, {"frequency_cm-1": 170, "symmetry": "Bg", "relative_intensity": null, "raman_active": true, "kinetic_energy": "S 52%, Mg 48%"}, {"frequency_cm-1": 177, "symmetry": "Ag", "relative_intensity": null, "raman_active": true, "kinetic_energy": "S 79%, Mg 21%"}, {"frequency_cm-1": 178, "symmetry": "Bu (⊥ b)", "relative_intensity": 0, "raman_active": false, "kinetic_energy": "Mg 66%, S 33%"}, {"frequency_cm-1": 179, "symmetry": "Bg", "relative_intensity": null, "raman_active": true, "kinetic_energy": "S 91%"}, {"frequency_cm-1": 181, "symmetry": "Ag", "relative_intensity": null, "raman_active": true, "kinetic_energy": "S 54%, Mg 46%"}, {"frequency_cm-1": 182, "symmetry": "Bg", "relative_intensity": null, "raman_active": true, "kinetic_energy": "Mg 78%, S 22%"}, {"frequency_cm-1": 184, "symmetry": "Bg", "relative_intensity": null, "raman_active": true, "kinetic_energy": "Mg 76%, S 24%"}, {"frequency_cm-1": 191, "symmetry": "Au (∥ b)", "relative_intensity": 3, "raman_active": false, "kinetic_energy": "Mg 74%, S 24%"}, {"frequency_cm-1": 192, "symmetry": "Bu (⊥ b)", "relative_intensity": 4, "raman_active": false, "kinetic_energy": "Mg 76%, S 21%"}, {"frequency_cm-1": 212, "symmetry": "Bu (⊥ b)", "relative_intensity": 25, "raman_active": false, "kinetic_energy": "S 66%, Mg 31%"}, {"frequency_cm-1": 219, "symmetry": "Au (∥ b)", "relative_intensity": 28, "raman_active": false, "kinetic_energy": "S 64%, Mg 34%"}, {"frequency_cm-1": 224, "symmetry": "Bg", "relative_intensity": null, "raman_active": true, "kinetic_energy": "S 54%, Mg 46%", "motion": "stretches Mg–S"}, {"frequency_cm-1": 224, "symmetry": "Ag", "relative_intensity": null, "raman_active": true, "kinetic_energy": "S 82%, Mg 18%"}, {"frequency_cm-1": 226, "symmetry": "Bu (⊥ b)", "relative_intensity": 94, "raman_active": false, "kinetic_energy": "Mg 54%, S 43%", "motion": "stretches Mg–S"}, {"frequency_cm-1": 231, "symmetry": "Au (∥ b)", "relative_intensity": 75, "raman_active": false, "kinetic_energy": "S 55%, Mg 44%", "motion": "stretches Mg–S"}, {"frequency_cm-1": 234, "symmetry": "Bu (⊥ b)", "relative_intensity": 100, "raman_active": false, "kinetic_energy": "Mg 54%, S 46%", "motion": "stretches Mg–S"}, {"frequency_cm-1": 245, "symmetry": "Bu (⊥ b)", "relative_intensity": 36, "raman_active": false, "kinetic_energy": "Mg 67%, S 30%"}, {"frequency_cm-1": 246, "symmetry": "Au (∥ b)", "relative_intensity": 24, "raman_active": false, "kinetic_energy": "Mg 73%, S 23%"}, {"frequency_cm-1": 256, "symmetry": "Bg", "relative_intensity": null, "raman_active": true, "kinetic_energy": "Mg 60%, S 40%"}, {"frequency_cm-1": 257, "symmetry": "Ag", "relative_intensity": null, "raman_active": true, "kinetic_energy": "Mg 63%, S 37%"}, {"frequency_cm-1": 266, "symmetry": "Bu (⊥ b)", "relative_intensity": 8, "raman_active": false, "kinetic_energy": "S 59%, Mg 39%", "motion": "stretches Mg–S"}, {"frequency_cm-1": 275, "symmetry": "Bg", "relative_intensity": null, "raman_active": true, "kinetic_energy": "Mg 60%, S 40%", "motion": "stretches Mg–S"}, {"frequency_cm-1": 279, "symmetry": "Au (∥ b)", "relative_intensity": 4, "raman_active": false, "kinetic_energy": "S 87%"}, {"frequency_cm-1": 281, "symmetry": "Bu (⊥ b)", "relative_intensity": 2, "raman_active": false, "kinetic_energy": "S 75%, Mg 24%", "motion": "stretches Mg–S"}, {"frequency_cm-1": 284, "symmetry": "Ag", "relative_intensity": null, "raman_active": true, "kinetic_energy": "S 64%, Mg 36%", "motion": "stretches Mg–S"}, {"frequency_cm-1": 288, "symmetry": "Bg", "relative_intensity": null, "raman_active": true, "kinetic_energy": "S 76%, Mg 24%", "motion": "stretches Mg–S"}, {"frequency_cm-1": 291, "symmetry": "Au (∥ b)", "relative_intensity": 0, "raman_active": false, "kinetic_energy": "S 84%, Mg 16%", "motion": "stretches Mg–S"}, {"frequency_cm-1": 295, "symmetry": "Ag", "relative_intensity": null, "raman_active": true, "kinetic_energy": "S 85%, Mg 15%", "motion": "stretches Mg–S"}, {"frequency_cm-1": 303, "symmetry": "Ag", "relative_intensity": null, "raman_active": true, "kinetic_energy": "S 100%"}, {"frequency_cm-1": 345, "symmetry": "Bu (⊥ b)", "relative_intensity": 3, "raman_active": false, "kinetic_energy": "Mg 94%"}]}, "structure": {"cell": {"a": 6.372, "b": 11.037, "c": 6.371, "beta": 109.47}, "sites": [["Mg", "2a", 0, 0, 0], ["Mg", "4g", 0, 0.3338, 0], ["Mg", "4h", 0, 0.1668, 0.5], ["Mn", "2d", 0, 0.5, 0.5], ["S", "4i", 0.2499, 0, 0.7498], ["S", "8j", 0.25, 0.3333, 0.7499]], "relaxed_in": "r²SCAN", "starting_structure": "a calculated one from the Alexandria database"}, "ground_state": {"method": "r²SCAN", "program": "dft", "energy_above_hull_meV_per_atom": 13, "magnetic_order": "antiferromagnetic"}, "notes_on_the_results": {"notes": ["Those differ slightly, which adds to the error of any difference between the runs, and can by itself fail a check.", "The field's k-mesh was a little too coarse. So HSE06's response is corrected by half of the change that PBEsol+U shows from that mesh to a converged one, since HSE06's electronic permittivity changed by about that share in our tests. Uncorrected, the mean electronic permittivity is 5.16. In our tests HSE06's electronic permittivity was 5% below the measured one in MnO, and 7 to 25% below PBEsol+U's in four oxides.", "The second strongest line, at 226 cm⁻¹, is 94% as strong as the strongest, so a small error could make them change places.", "The Born charges, as means over directions and each element's atoms, are 2.34 for Mg, 2.48 for Mn and −2.36 for S.", "The remaining notes are on the crystal's structure and ground state.", "Without a U, the gap in r²SCAN of a compound with moments on an open d shell can be several times too narrow."]}, "run_times": {"this_property": ["r²SCAN finite-difference Γ-point phonons with their ground state (24 atoms, 50 k-points, spin-polarised): 5.3 min on 16 vCPUs (AMD EPYC).", "r²SCAN single point with Berry-phase polarisation, 37 runs (24 atoms, 75 k-points, spin-polarised): 12 s to 1.9 min each on 16 vCPUs, summing to 26 min.", "HSE06 single point (24 atoms, 12 k-points, spin-polarised): 23 s on 16 vCPUs (AMD EPYC).", "HSE06 DFPT permittivity and Born charges with their ground state (24 atoms, 12 k-points, spin-polarised): 19 min on 32 vCPUs (Intel Xeon).", "PBEsol+U single point (24 atoms, 24 k-points, spin-polarised): 22 s on 4 vCPUs (Intel Xeon).", "PBEsol+U single point (24 atoms, 108 k-points, spin-polarised): 17 s on 16 vCPUs (AMD EPYC).", "PBEsol+U single point with band energies, 3 runs (24 atoms, 108 k-points, spin-polarised): from 15 s (bands at 15 k-points) to 75 s (bands at 107 k-points) on 16 vCPUs, summing to 2.5 min.", "PBEsol+U DFPT permittivity and Born charges with their ground state (24 atoms, 12 k-points, spin-polarised): 1.9 min on 16 vCPUs (Intel Xeon).", "PBEsol+U DFPT permittivity and Born charges with their ground state (24 atoms, 50 k-points, further k-points of its own for the field's response, spin-polarised): 3.8 min on 16 vCPUs (Intel Xeon).", "Together these used 21 vCPU-hours."]}}